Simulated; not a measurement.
{"formula": "Y2Si2O7", "space_group": "C2/m", "property": "Bader charges", "method": {"name": "r²SCAN, with Bader's analysis of the density", "program": "our DFT code", "known_error": "In our tests on over 100 crystals, our DFT code's and VASP's mean charges of an element differed by 0.01 e in the median, and by about 0.3 e at most, in perchlorates, where our DFT code's match a calculation with all the electrons."}, "notes": ["Sites are numbered by element in the order of the structure's list, and are given only where an element's atoms differ by 0.05 e or more.", "A Bader charge is not an oxidation state: in a salt it's usually smaller, and in an alloy it also counts how the atoms share the space.", "Our own script averages the atoms' charges, and gives any maximum of the density on a bond between two like atoms of a non-metal or metalloid to those atoms.", "The remaining notes are on the crystal's structure and ground state.", "The gap in r²SCAN is typically 20 to 30% too narrow, by our tests."], "values": {"mean_charges_e": {"Y": 2.31, "Si": 3.33, "O": -1.61}, "charges_of_unlike_sites_e": {"O1": -1.72, "O2": -1.59, "O3": -1.6}, "mean_basin_volumes_Å3": {"Y": 13.0, "Si": 2.8, "O": 16.0}}, "structure": {"cell": {"a": 6.884, "b": 8.992, "c": 4.733, "beta": 101.81}, "sites": [["Y", "4g", 0, 0.3066, 0], ["Si", "4i", 0.2178, 0, 0.4127], ["O", "2c", 0, 0, 0.5], ["O", "4i", 0.3798, 0, 0.7143], ["O", "8j", 0.2357, 0.1489, 0.2224]], "relaxed_in": "r²SCAN", "starting_structure": "a measured one from the Crystallography Open Database"}, "ground_state": {"method": "r²SCAN", "program": "our DFT code", "energy_above_hull_meV_per_atom": 0, "magnetic_order": "none"}, "run_times": {"this_property": ["Our DFT code, r²SCAN single point with Bader charges (11 atoms, 288 k-points): 19 s on 4 vCPUs (Intel Xeon)."]}}